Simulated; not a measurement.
{"formula": "Dy3NiAlS7", "space_group": "P6_3", "property": "altermagnetism and spin splitting", "method": {"name": "r²SCAN", "program": "our DFT code", "known_error": "Its classing of a given order agreed with a second analysis for all 137 antiferromagnets in our tests, and r²SCAN overstated the largest splitting by 40% in the one metal that we set against photoemission (Yang et al., arXiv:2405.12575)."}, "notes": ["These values belong to the calculated collinear order, which may well not be the real one, and another order would have others.", "A mean splitting is over a k-mesh with points where symmetry allows no splitting, which in our tests made it typically 5% too low, and can hide most of a small one.", "The class leaves out the moments of the 4f electrons that are held in the core, and so holds only while those have no order of their own.", "The remaining notes are on the crystal's structure and ground state.", "Dy is calculated as trivalent, with its 4f electrons held in the core, so their moment and levels are left out. Its PAW file is pslibrary's, regenerated with an added f projector that was set by agreement with VASP.", "r²SCAN can choose the wrong magnetic order, or give one to a crystal that really has none."], "caution": "The crystal's structure or ground state is in some doubt; see the notes after the results.", "structure": {"cell": {"a": 9.545, "c": 6.142}, "sites": [["Dy", "6c", 0.156, 0.3768, 0], ["Ni", "2a", 0, 0, 0.3336], ["Al", "2b", "1/3", "2/3", 0.4254], ["S", "2b", "1/3", "2/3", 0.788], ["S", "6c", 0.0897, 0.5679, 0.2713], ["S", "6c", 0.101, 0.2322, 0.594]], "relaxed_in": "r²SCAN", "starting_structure": "a calculated one from the Materials Project"}, "values": {"is_altermagnet_without_4f_moments": true, "largest_spin_moment_within_a_sphere_without_4f_moments_μB": 1.36, "wave_type": "g", "mean_splitting_in_the_top_1_eV_of_filled_states_eV": 0.025, "mean_splitting_in_the_bottom_1_eV_of_empty_states_eV": 0.01, "largest_splitting_in_those_filled_states_eV": 0.107, "is_clearly_below_other_sorts_of_order": false, "best_other_order_less_best_altermagnet_meV_per_magnetic_atom": null}, "ground_state": {"method": "r²SCAN", "program": "our DFT code", "energy_above_hull_meV_per_atom": 1, "magnetic_order_without_4f_moments": "antiferromagnetic"}, "notes_on_the_results": {"notes": ["In the calculated order, spins are opposed in all of the Ni–Ni pairs at 3.07 Å. The real crystal's pattern can be another.", "It is an altermagnet, of g-wave type. No translation or inversion takes one spin's atoms to the other's, but a sixfold screw rotation does. So the two spins' bands are split, with a sign that changes across four surfaces through Γ. Of the orders that were searched, the best that isn't an altermagnet came out no higher than it. That compares the best order of each sort on the structure and k-points of the search's rougher runs, and so leaves out what each gains by relaxing. The two oppose about the same shares of the near pairs of spins, so a list of orders by those shares may show them as one. An order that alternates from cell to cell is no altermagnet. For each of the 3 distinct ways to double the cell, the one that is most like this order was also run, with no atom moved from this order's own relaxed structure. The lowest of those, which alternates across the (100) planes, lies within 0.5 meV per Ni of it, which is too close to rank.", "The splittings leave out spin–orbit coupling, and are between each band and the same band of the other spin at its k-point. The largest splitting found in the top 1 eV of the filled states is 0.11 eV, between −0.12 and −0.01 eV from the valence top, at a point near k = (0.27, 0.03, 0.23). Bands are paired in order of energy, which understates a splitting where they cross. Here k is in the reciprocal axes of the conventional cell.", "The remaining notes are on the crystal's structure and ground state.", "Without a U, the gap in r²SCAN of a compound with moments on an open d shell can be several times too narrow."]}, "run_times": {"this_property": ["Our DFT code, r²SCAN single point, 3 runs (48 atoms, 48 k-points, spin-polarised): 39 to 69 s each on 16 vCPUs (AMD EPYC), summing to 2.9 min."]}}